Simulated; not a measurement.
{"material": "amorphous Zr₈₄Al₁₆ oxide", "nominal_atomic_percent": {"Al": 5.48, "O": 65.75, "Zr": 28.77}, "how_its_cells_were_made": "The learned potential PET-MAD-S 1.6 cooled 6 melts of about 101 atoms (starting temperature 3400 to 4200 K) at 75 to 93 K/ps, with its pressure corrected to DFT's, to 45% of their starting temperature, and then to 300 K in a few ps. VASP, in r²SCAN+rVV10 without spin, then relaxed each glass's atoms and volume at 0 K. Springs kept the hot anions from pairing. So fast a quench leaves more disorder than a real glass has, and the composition may really crystallise or unmix.", "cell": "Number 3 of 6. One cell's values scatter about the glass's.", "atoms_in_the_cell": {"Al": 4, "O": 64, "Zr": 29}, "structure": {"method": "A learned potential's quench, last relaxed in r²SCAN+rVV10 by our DFT code.", "cubic_cell_side_angstrom": 10.523, "positions_angstrom": {"Al": [[4.14, 3.69, 0.09], [4.66, 5.36, 5.12], [0.33, 0.42, 0.13], [5.6, 0.81, 4.41]], "O": [[9.53, 9.49, 2.9], [1.99, 1.25, 0.73], [10.32, 1.69, 9.51], [8.7, 4.48, 5.08], [7.64, 5.32, 2.07], [10.24, 2.82, 3.62], [9.3, 9.99, 10.29], [4.54, 6.97, 4.41], [0.86, 2.08, 6.06], [4.55, 1.63, 5.58], [7.1, 2.06, 4.45], [2.6, 3.67, 6.85], [2.13, 9.79, 6.72], [7.73, 9.03, 7.96], [1.91, 9.23, 1.7], [6.08, 4.38, 4.98], [1.39, 9.73, 9.66], [9.8, 7.2, 7.81], [5.9, 7.25, 8.39], [7.76, 7.7, 5.49], [4.44, 9.82, 3.89], [8.01, 2.98, 2.28], [8.95, 5.56, 9.85], [10.33, 8.66, 5.71], [2.25, 1.69, 8.38], [9.87, 7.53, 1.15], [2.82, 4.01, 1.23], [6.53, 10.52, 9.65], [4.24, 5.71, 6.79], [5.05, 5.19, 2.58], [9.84, 6.53, 3.9], [2.13, 7.25, 3.86], [3.92, 8.88, 9.38], [10.25, 1.22, 1.64], [10.04, 10.37, 7.47], [2.1, 7.33, 6.76], [4.43, 0.39, 7.96], [9.05, 2.81, 7.56], [4.95, 8.77, 6.25], [6.78, 8.0, 2.56], [5.9, 3.3, 7.53], [1.59, 6.58, 1.39], [7.44, 0.91, 6.99], [6.48, 5.32, 10.09], [1.82, 9.8, 4.1], [5.11, 1.65, 2.84], [3.89, 4.79, 9.21], [9.37, 0.62, 4.98], [4.29, 10.5, 0.92], [1.13, 4.66, 3.16], [7.41, 0.29, 1.85], [6.9, 10.11, 4.7], [7.64, 2.24, 10.08], [0.63, 5.07, 6.23], [2.19, 1.95, 3.42], [4.4, 2.13, 9.83], [1.0, 4.52, 9.02], [7.28, 7.77, 0.06], [1.59, 7.05, 9.28], [5.75, 3.35, 0.97], [10.11, 4.19, 1.11], [7.66, 5.54, 7.35], [3.31, 4.53, 4.4], [4.12, 7.08, 1.23]], "Zr": [[0.27, 5.84, 10.48], [6.13, 8.28, 4.45], [7.94, 7.06, 8.77], [8.83, 1.16, 3.11], [5.59, 9.27, 8.16], [2.31, 5.53, 7.69], [8.44, 9.65, 6.09], [3.02, 5.72, 2.67], [7.95, 4.02, 0.36], [8.34, 9.01, 1.26], [8.44, 0.81, 8.79], [5.97, 1.21, 0.65], [3.08, 8.48, 5.29], [9.41, 4.67, 3.16], [0.81, 8.64, 7.83], [0.48, 8.04, 2.89], [6.1, 6.55, 1.32], [2.68, 8.07, 0.24], [5.64, 5.26, 8.17], [3.19, 0.4, 9.62], [7.51, 3.02, 6.26], [6.14, 3.49, 3.09], [1.12, 2.79, 1.89], [9.35, 6.27, 5.92], [1.54, 3.65, 4.94], [3.1, 0.26, 2.61], [0.56, 2.78, 8.01], [0.73, 0.18, 5.54], [4.1, 2.25, 7.35]]}}, "density": {"method": "The volume that VASP's r²SCAN+rVV10 gave after the learned potential's quench.", "known_error": "It was 4% from the measured density (root mean square) in 45 oxide glasses and dense films.", "g_per_cm3": 5.38}, "thermal_conductivity": {"method": "Calculated by the harmonic theory of Allen and Feldman, in r²SCAN+rVV10 without spin, by our plane-wave PAW DFT code. That relaxed the cell's atoms again at its volume, to 0.003 eV/Å, and found its force constants by perturbation theory, at 500 eV and Γ. They were interpolated to 4×4×4 wavevectors, with the long-ranged forces of the Born charges. A mode's diffusivity sums its couplings to the others by the heat flux, and we gave that sum's delta function a Gaussian's standard deviation of 1.2 meV, which is four spacings of the lower half of the modes. The modes have Bose–Einstein statistics, and the structure is frozen at every temperature. Anharmonicity, the long free paths of sound waves, any electrons' heat and a film's interfaces are left out.", "known_error": "It usually reads low, and it failed its check on films. For about 55 bulk oxide glasses at room temperature, it gave a median 0.8 of the measured value, and 0.65 to 1.1 for eight in ten. About a quarter of those were measured as diffusivities, which we multiplied by our own heat capacities. For 19 oxide and nitride films the median was 0.8 too, but that range was 0.5 to 1.6, and it predicted the changes between one laboratory's films no better than assuming none. In–Zn and In–Ga–Zn oxides read 0.45 to 0.75, and no oxide of Hf or Zr could be checked. Other temperatures are nearly unchecked, and the cold values can be much lower still, as Si₃N₄'s was at 100 K.", "at_300_k_w_per_m_k": 1.09, "along_x_y_and_z_at_300_k_w_per_m_k": [1.1, 1.1, 1.06], "by_temperature_w_per_m_k": {"100 K": 0.503, "150 K": 0.735, "200 K": 0.899, "250 K": 1.01, "300 K": 1.09, "400 K": 1.19, "500 K": 1.24, "600 K": 1.27}}, "dielectric_response": {"method": "Perturbation theory in r²SCAN+rVV10 by our DFT code, on a shifted 2×2×2 mesh, with the ions' part from the harmonic modes at Γ. One soft mode can dominate that part in a cell.", "known_error": "These weren't themselves checked against measurements. In 356 oxide cells both constants were a median 2% above those of a method in VASP, whose static constant erred by about 25% against measured oxides. That one was 1.6 to 1.8 times too high for five of nine films with much La or Zr, and only 0.4 to 0.6 of the four highest measured constants, those of Nb₂O₅, SrTa₂O₆, LaLuO₃ and a bismuth borate.", "electronic_dielectric_constant": 4.63, "static_dielectric_constant": 22.5, "mean_born_charges_e": {"Al": 3.1, "O": -2.55, "Zr": 5.2}}, "run_times": ["r²SCAN+rVV10 relaxation, perturbation theory with a field and Allen–Feldman sums in our DFT code (97 atoms): 465 s on 16 vCPUs (AMD EPYC)."]}